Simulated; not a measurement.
{"formula": "Th5Sb4As", "space_group": "R-3m", "property": "optical response and colour of a metal", "method": {"name": "r²SCAN+rVV10", "program": "dft", "known_error": "In our tests on 21 metals, its reflectance near 633 nm missed the measured one by 4 percentage points in the median, but by 19 to 28 in copper, TiN and AuAl₂, and in an earlier test by 38 in VN."}, "notes": ["The spectrum is that of independent particles, without local fields or spin–orbit coupling. The free electrons' damping isn't calculated, but taken as 0.1 eV. The transitions between bands are smeared by 0.1 eV, and their lifetimes, which would smooth peaks and dips, are left out.", "A reflectance is a flat surface's at normal incidence, and the colour is that of its mirror reflection in daylight. They and ε are means over polarisations. The film is free-standing and has that mean ε, and the sunlight is AM1.5G. The sphere is far smaller than the wavelength, and a value for a range is a mean over photon energy. The dip is the lowest clear local minimum from 390 to 750 nm, and its place is only rough.", "The lowest plasmon is taken as the first energy at which ε₁ rises through zero with an ε₂ under 2, or under 5 if that zero is sharp. The strongest peak of energy loss can lie far higher. Over 8 eV ε₁ often grazes zero, so the plasmon can be many eV wide, and another zero could have counted. Its energy hasn't been tested against measurement."], "values": {"unscreened_plasma_energy_of_free_electrons_eV": 3.66, "least_unscreened_plasma_energy_over_polarisations_eV": 3.3, "polarisation_of_plasmon_and_onset": "across c", "lowest_plasmon_eV": 11.3, "interband_onset_eV": null, "reflectance_percent": {"450 nm": 38, "550 nm": 29, "633 nm": 24, "650 nm": 24}, "permittivity_at_633_nm": {"ε1": 5.7, "ε2": 4.7}, "dip_in_reflectance": {"wavelength_nm": 690, "reflectance_percent": 23}, "interband_ε2": {"0.5 eV": 34, "0.75 eV": 11, "1 eV": 4.9, "1.25 eV": 4.1, "1.5 eV": 4.8, "2 eV": 4.7, "3 eV": 13, "5 eV": 6.7}, "colour_CIELAB": {"L*": 61, "a*": -1, "b*": -11, "C*": 11}, "sunlight_absorbed_by_an_opaque_piece_percent": 55, "daylight_through_a_10_nm_film_percent": 53, "width_of_hyperbolic_range_eV": 0.0, "absorption_of_a_small_sphere_in_water_um2_per_um3": {"400 to 700 nm": 9.8, "700 to 1350 nm": 16}, "mean_interband_ε2_from_800_to_2500_nm": 8.7}, "structure": {"cell": {"a": 4.418, "c": 54.892}, "sites": [["Th", "3a", 0, 0, 0], ["Th", "6c", 0, 0, 0.1957], ["Th", "6c", 0, 0, 0.4016], ["Sb", "6c", 0, 0, 0.1026], ["Sb", "6c", 0, 0, 0.2991], ["As", "3b", 0, 0, 0.5]], "relaxed_in": "r²SCAN+rVV10", "starting_structure": "a guess, made by putting other elements into another crystal's structure, and relaxing or resizing it with learned potentials"}, "ground_state": {"method": "r²SCAN+rVV10", "program": "dft", "energy_above_hull_meV_per_atom": 8, "magnetic_order": "none"}, "notes_on_the_results": {"notes": ["The free electrons' plasma energy is 3.66 eV (3.8 across c and 3.3 along c). The plasmon is given for light polarised across c, where the crystal conducts best. That polarisation's ε₁ first rises through zero at 1.47 eV, but with an ε₂ of 5.1 that is too damped to count as a plasmon. The lowest zero that is sharp, or has little loss, is the plasmon at 11.30 eV.", "Up to 8 eV, the mean ε₂ of the transitions between bands has local peaks of 13 at 3.4 eV and 13 at 6.0 eV. For light polarised across c, the ε₂ of the transitions between bands is already over 1 at 0.3 eV, the lowest energy that is looked at, so no onset is given. A clear window, in which it stays under 1 just above the plasmon, is looked for only where the plasmon lies under 5 eV.", "Between 0.5 and 5 eV, a small sphere of it in water absorbs with its most prominent peak at 1.30 eV, where its cross-section for each volume is 29 μm² per μm³ and ε is −3.5 + 4.6i for the polarisation that absorbs most. By 5 eV that cross-section has risen further, to 53. The sphere's plasmon needs ε₁ near −3.5 and a small ε₂.", "From 5.86 eV to 5.96 eV, ε₁ is negative for one polarisation and positive for another, and that is the widest of several such stretches. But to count as hyperbolic it has to be larger in size than ε₂ in both, and no such range is 0.05 eV wide. Within that stretch it comes nearest at 5.90 eV, where ε is 0.78 + 12i across c and −1.2 + 15i along c."]}, "run_times": {"this_property": ["r²SCAN+rVV10 single point with independent-particle optics (10 atoms, 200 k-points, 213 bands, k·p interpolation between the k-points): 2.9 min on 4 vCPUs (Intel Xeon)."]}}